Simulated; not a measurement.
{"formula": "Rb2TlGaBr4", "space_group": "P2/m", "property": "effective masses", "method": {"name": "r²SCAN+rVV10 without spin–orbit coupling or phonons, as the bare bands' conductivity masses, averaged over each edge's carriers at 300 K", "program": "The DFT code and BoltzTraP2 26.3.1", "known_error": "We have no test on bands as narrow as its holes', whose masses depend strongly on the functional, and whose real carriers often hop as small polarons, while in our tests the electrons' masses of 12 semiconductors were 8% off HSE06's."}, "notes": ["A carrier's mass is the harmonic mean over directions.", "The distance to the next band is the least at one k-point, among the states within 0.1 eV of the edge.", "Spin–orbit coupling on its heavy atoms can change the masses markedly.", "Coordinates of k are in the reciprocal axes of the conventional cell.", "The remaining notes are on the crystal's structure and ground state.", "Without spin–orbit coupling, the gap in r²SCAN+rVV10 of a halide of Tl or Pb is typically about 10% too narrow."], "values": {"electron_mass_mₑ": 0.49, "electron_masses_by_direction_mₑ": {"along b": 0.4, "along c": 0.41, "normal to the bc plane": 0.84}, "electron_density_of_states_mass_mₑ": 0.5, "effective_density_of_conduction_states_at_300_K_per_cm3": 8.8e+18, "conduction_bottom_at": "zone-boundary point k = (0.5, 0, 0)", "distance_to_the_next_conduction_band_eV": 0.73, "hole_mass_mₑ": 5.0, "hole_masses_by_direction_mₑ": {"along b": 4.0, "at 7° from [10−1]": 4.9, "at 7° from [101]": 6.7}, "hole_density_of_states_mass_mₑ": 11, "effective_density_of_valence_states_at_300_K_per_cm3": 8.9e+20, "valence_top_at": "zone-boundary point k = (0, 0.5, 0.5)", "distance_to_the_next_valence_band_eV": 0.13}, "structure": {"cell": {"a": 8.099, "b": 4.703, "c": 8.151, "beta": 109.55}, "sites": [["Rb", "1a", 0, 0, 0], ["Rb", "1f", 0, 0.5, 0.5], ["Tl", "1e", 0.5, 0.5, 0], ["Ga", "1g", 0.5, 0, 0.5], ["Br", "2m", 0.263, 0, 0.7454], ["Br", "2n", 0.2683, 0.5, 0.2643]], "relaxed_in": "r²SCAN+rVV10", "starting_structure": "a calculated one from the Alexandria database"}, "ground_state": {"method": "r²SCAN+rVV10", "program": "dft", "energy_above_hull_meV_per_atom": 96, "magnetic_order": "none"}, "run_times": {"this_property": ["r²SCAN+rVV10 single point with band energies, 5 runs (8 atoms, 32 k-points): from 7 s (bands at 63 k-points) to 12 s (bands at 320 k-points) on 16 vCPUs (Intel Xeon), summing to 47 s.", "BoltzTraP2, band interpolation and Boltzmann transport (8 atoms, 3 bands, 570 irreducible k-points): 6 s on 4 vCPUs (AMD EPYC).", "Together these used 13 vCPU-minutes."]}}